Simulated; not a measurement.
{"material": "Ir(001) on Ga₂O₃(100) (β-gallia structure)", "family": "metal films on oxides and halides", "design": {"metal": "Ir(001)", "substrate": "Ga2O3(100)"}, "interface": "Ir(001) on Ga₂O₃(100) (β-gallia structure)", "metal_structure": "fcc", "model": "A clean film on a clean face, at 0 K. It is strained to a common cell with at least six of its atoms to a layer, and never to a smaller one or a multiple of that, even where the two lattices match, so it usually meets the face at many different sites. The work of adhesion is the work to part them, or twice the metal's surface energy if that is less. The contact angle follows from it by the Young–Dupré equation.", "method": "r²SCAN+rVV10 with PAW at 450 eV, in the DFT code. The learned potential PET-MAD searched for the face's reconstruction and the film's placing, and DFT relaxed the lowest that it found, with the ceramic's lower half held and the film's outer layers rigid. There is no dipole correction. Each material's crystal and surface energy, and an insulator's band edges, were calculated once beforehand, and aren't among this design's timed runs.", "check_against_measurements": {"summary": "The work of adhesion was compared with published wetting, mostly read at second hand (Harding 1970, Ogino 1973, Li 1992, Gladkikh 2015, and others). Nearly all is of liquid drops, whose works were divided by 0.78, the median ratio of the liquids' measured tensions to the calculated surface energies. On 46 pairs, changes were 0.73 J/m² off, against 0.84 for predicting none, but changes of substrate alone were no better than predicting none, and Fe, Co and Ni on silica came out about 1 J/m² too low. So the least change is supported only for a change of metal. A single contact angle, fitted to all pairs, does better, at 0.60. Pairs that reacted in the laboratory were left out, though some are allowed here, such as Ti on MgO. The angle was not scored, and the height and the barrier are unchecked. Three pairs that were found later, on Y₂O₃ and BaTiO₃, were missed by 0.4 to 0.6 J/m², and leave those figures nearly as they are. Only 16 of the listed crystals were compared, so the rest are unchecked, as are films of Sb, Bi and compounds.", "properties": {"work of adhesion": {"bar": "missed, with an error in a change of 0.73 J/m² where at most 0.45 was allowed, and 73% of signs right where 80% were needed", "least_change_taken_as_resolved": "0.8 J/m²"}}, "failed": {"a work of adhesion's change between two substrates": "an error in a change of 0.68 J/m², against a bar of 0.45 and 0.60 for predicting no change"}}, "known_limit": "The work to part is the strained film's, while the metal's surface energy is the unstrained one. The contact angle, the cap on the work of adhesion and any interface energy therefore mix the two, and may be biased where the strain changes the film's area by over 5%, as it does in this cell. The size of that bias wasn't calculated.", "warnings": ["A barrier below about 1 eV may be no barrier at all, since r²SCAN's Fermi level stops near its own conduction edge, which lies up to 0.8 eV below HSE06's."], "work_of_adhesion_J_per_m2": 1.16, "work_to_part_J_per_m2": 1.16, "work_to_part_before_sides_relax_J_per_m2": 1.71, "work_to_part_by_PET_MAD_J_per_m2": 0.62, "contact_angle_degrees": 132, "metal_surface_energy_J_per_m2": 3.55, "ceramic_surface_energy_mean_of_both_faces_J_per_m2": 0.88, "first_layer_above_highest_ceramic_atom_angstrom": 2.22, "first_layer_to_nearest_ceramic_atom": {"Ir–O": {"least_angstrom": 2.23, "mean_angstrom": 2.54}, "Ir–Ga": {"least_angstrom": 2.47, "mean_angstrom": 3.02}}, "in_the_top_angstrom_of_a_cell_of_the_bare_face": "2 O and 2 Ga", "area_angstrom2": 70.3, "film_principal_strains": [0.0544, 0.0074], "angle_as_laid_between_film_shortest_in_plane_bond_and_face_shortest_repeat_degrees": 43.7, "k_mesh": [3, 3, 1], "electron_barrier_with_HSE06_edges_eV": 0.8, "ceramic_HSE06_gap_on_its_mesh_eV": 4.26, "barrier_range_over_the_middle_atoms_eV": 0.66, "barrier_definition": "The bulk's HSE06 conduction edge, lined up on the electrostatic potential at the slab's middle atoms, less the slab's r²SCAN+rVV10 Fermi level. The range is the span of those atoms' line-ups. That span is between single sites of a thin, relaxed slab, and isn't the mean's error. In 173 test designs the innermost atoms alone moved the mean by at most about 0.25 eV.", "bulk_HSE06_and_r2SCAN_edges_seconds_on_16_CPUs": 66, "crystals": ["Ga₂O₃ is indexed in C2/m, with a = 12.210 Å, b = 3.032 Å, c = 5.794 Å, β = 103.8°, as DFT relaxed it."], "structure_relaxed_by_PET_MAD": {"cell_angstrom": [[6.065, 5.794, 0.0], [-6.065, 5.794, 0.0], [0.0, 0.0, 28.952]], "elements": ["O", "O", "O", "O", "O", "O", "O", "O", "Ga", "Ga", "Ga", "Ga", "Ga", "Ga", "Ga", "Ga", "O", "O", "O", "O", "O", "O", "O", "O", "Ga", "Ga", "Ga", "Ga", "Ga", "Ga", "Ga", "Ga", "O", "O", "O", "O", "O", "O", "O", "O", "O", "O", "O", "O", "O", "O", "O", "O", "Ga", "Ga", "Ga", "Ga", "Ga", "Ga", "Ga", "Ga", "O", "O", "O", "O", "O", "O", "O", "O", "Ga", "Ga", "Ga", "Ga", "Ga", "Ga", "Ga", "Ga", "O", "O", "O", "O", "O", "O", "O", "O", "Ir", "Ir", "Ir", "Ir", "Ir", "Ir", "Ir", "Ir", "Ir", "Ir", "Ir", "Ir", "Ir", "Ir", "Ir", "Ir", "Ir", "Ir", "Ir", "Ir", "Ir", "Ir", "Ir", "Ir", "Ir", "Ir", "Ir", "Ir", "Ir", "Ir", "Ir", "Ir", "Ir", "Ir", "Ir", "Ir"], "positions_angstrom": [[3.031, 5.622, 5.5], [-0.001, 5.622, 5.5], [-0.001, 11.416, 5.5], [-3.034, 5.622, 5.5], [3.034, 3.113, 5.521], [0.002, 3.113, 5.521], [0.002, 8.907, 5.521], [-3.031, 3.113, 5.521], [4.548, 4.37, 5.765], [1.515, 4.37, 5.765], [-4.549, 4.37, 5.765], [-1.517, 4.37, 5.765], [-3.031, 7.26, 6.404], [0.001, 1.465, 6.404], [0.001, 7.26, 6.404], [3.033, 7.26, 6.404], [-1.515, 7.25, 7.475], [1.517, 1.456, 7.475], [1.517, 7.25, 7.475], [-1.515, 1.456, 7.475], [4.549, 4.403, 7.658], [1.517, 4.403, 7.658], [-4.548, 4.403, 7.658], [-1.515, 4.403, 7.658], [3.033, 4.366, 8.669], [0.001, 4.366, 8.669], [0.001, 10.16, 8.669], [-3.032, 4.366, 8.669], [-1.516, 7.35, 9.451], [1.516, 1.556, 9.451], [1.516, 7.35, 9.451], [-1.516, 1.556, 9.451], [-3.032, 8.558, 9.529], [0.0, 2.764, 9.529], [-0.0, 8.558, 9.529], [3.032, 8.558, 9.529], [-3.032, 5.952, 9.618], [-0.0, 0.158, 9.618], [-0.0, 5.952, 9.618], [3.032, 5.952, 9.618], [-1.516, 7.1, 11.475], [-4.564, 7.123, 11.472], [1.533, 7.124, 11.471], [4.549, 7.155, 11.513], [4.548, 4.548, 11.578], [1.502, 4.518, 11.555], [-4.535, 4.517, 11.554], [-1.517, 4.485, 11.608], [3.023, 5.742, 11.602], [-0.007, 5.719, 11.601], [0.007, 11.536, 11.602], [-3.028, 5.719, 11.601], [-1.517, 8.711, 12.4], [1.466, 2.915, 12.427], [1.566, 8.709, 12.426], [-1.516, 2.91, 12.546], [-3.06, 8.672, 13.416], [0.018, 2.905, 13.631], [0.026, 8.67, 13.414], [3.014, 8.7, 13.63], [-3.041, 5.769, 13.566], [0.023, 0.128, 13.556], [0.009, 5.769, 13.566], [3.01, 5.924, 13.556], [-1.516, 5.809, 14.571], [-4.545, 5.821, 14.596], [1.514, 5.821, 14.596], [4.549, 5.836, 14.54], [3.092, 2.923, 15.323], [0.05, 2.909, 15.57], [-0.061, 8.716, 15.321], [-3.088, 2.915, 15.569], [-1.516, 9.986, 15.312], [1.695, 4.276, 15.624], [1.339, 10.067, 15.619], [-1.516, 4.274, 15.647], [-1.517, 7.439, 15.399], [1.703, 1.558, 15.646], [1.326, 7.35, 15.646], [-1.516, 1.549, 15.653], [0.557, 10.592, 17.777], [2.573, 8.687, 18.004], [-1.526, 12.564, 17.781], [-1.525, 8.68, 17.788], [0.567, 6.775, 17.788], [-3.605, 10.592, 17.774], [2.448, 12.568, 17.786], [4.536, 10.606, 17.782], [0.443, 14.481, 18.004], [0.463, 12.476, 19.664], [2.556, 10.69, 19.662], [4.54, 8.684, 19.729], [-1.519, 10.588, 19.529], [0.489, 8.686, 19.692], [2.559, 6.681, 19.663], [-3.536, 8.686, 19.692], [-1.517, 6.767, 19.55], [0.47, 4.893, 19.663], [0.498, 10.616, 21.535], [2.519, 8.685, 21.535], [-1.524, 12.548, 21.535], [-1.524, 8.685, 21.535], [0.498, 6.753, 21.535], [-3.545, 10.616, 21.535], [2.519, 12.548, 21.535], [4.541, 10.616, 21.535], [0.498, 14.479, 21.535], [0.498, 12.548, 23.452], [2.519, 10.616, 23.452], [4.541, 8.685, 23.452], [-1.524, 10.616, 23.452], [0.498, 8.685, 23.452], [2.519, 6.753, 23.452], [-3.545, 8.685, 23.452], [-1.524, 6.753, 23.452], [0.498, 4.822, 23.452]]}, "structure_relaxed_by_DFT": {"cell_angstrom": [[6.065, 5.794, 0.0], [-6.065, 5.794, 0.0], [0.0, 0.0, 28.952]], "elements": ["O", "O", "O", "O", "O", "O", "O", "O", "Ga", "Ga", "Ga", "Ga", "Ga", "Ga", "Ga", "Ga", "O", "O", "O", "O", "O", "O", "O", "O", "Ga", "Ga", "Ga", "Ga", "Ga", "Ga", "Ga", "Ga", "O", "O", "O", "O", "O", "O", "O", "O", "O", "O", "O", "O", "O", "O", "O", "O", "Ga", "Ga", "Ga", "Ga", "Ga", "Ga", "Ga", "Ga", "O", "O", "O", "O", "O", "O", "O", "O", "Ga", "Ga", "Ga", "Ga", "Ga", "Ga", "Ga", "Ga", "O", "O", "O", "O", "O", "O", "O", "O", "Ir", "Ir", "Ir", "Ir", "Ir", "Ir", "Ir", "Ir", "Ir", "Ir", "Ir", "Ir", "Ir", "Ir", "Ir", "Ir", "Ir", "Ir", "Ir", "Ir", "Ir", "Ir", "Ir", "Ir", "Ir", "Ir", "Ir", "Ir", "Ir", "Ir", "Ir", "Ir", "Ir", "Ir", "Ir", "Ir"], "positions_angstrom": [[3.031, 5.622, 5.5], [-0.001, 5.622, 5.5], [-0.001, 11.416, 5.5], [-3.034, 5.622, 5.5], [3.034, 3.113, 5.521], [0.002, 3.113, 5.521], [0.002, 8.907, 5.521], [-3.031, 3.113, 5.521], [4.548, 4.37, 5.765], [1.515, 4.37, 5.765], [-4.549, 4.37, 5.765], [-1.517, 4.37, 5.765], [-3.031, 7.26, 6.404], [0.001, 1.465, 6.404], [0.001, 7.26, 6.404], [3.033, 7.26, 6.404], [-1.515, 7.25, 7.475], [1.517, 1.456, 7.475], [1.517, 7.25, 7.475], [-1.515, 1.456, 7.475], [4.549, 4.403, 7.658], [1.517, 4.403, 7.658], [-4.548, 4.403, 7.658], [-1.515, 4.403, 7.658], [3.033, 4.366, 8.669], [0.001, 4.366, 8.669], [0.001, 10.16, 8.669], [-3.032, 4.366, 8.669], [-1.516, 7.35, 9.451], [1.516, 1.556, 9.451], [1.516, 7.35, 9.451], [-1.516, 1.556, 9.451], [-3.032, 8.558, 9.529], [0.0, 2.764, 9.529], [0.0, 8.558, 9.529], [3.032, 8.558, 9.529], [-3.032, 5.952, 9.618], [0.0, 0.158, 9.618], [0.0, 5.952, 9.618], [3.032, 5.952, 9.618], [-1.517, 7.101, 11.447], [-4.566, 7.123, 11.446], [1.532, 7.122, 11.446], [4.548, 7.153, 11.48], [4.547, 4.538, 11.53], [1.501, 4.512, 11.516], [-4.535, 4.512, 11.516], [-1.517, 4.48, 11.569], [3.024, 5.733, 11.603], [-0.007, 5.714, 11.603], [0.006, 11.527, 11.603], [-3.027, 5.714, 11.603], [-1.519, 8.713, 12.386], [1.461, 2.917, 12.416], [1.569, 8.711, 12.413], [-1.517, 2.91, 12.532], [-3.061, 8.675, 13.378], [0.013, 2.901, 13.587], [0.026, 8.674, 13.374], [3.016, 8.695, 13.586], [-3.042, 5.773, 13.531], [0.017, 0.115, 13.523], [0.007, 5.772, 13.531], [3.012, 5.908, 13.523], [-1.518, 5.808, 14.549], [-4.548, 5.819, 14.569], [1.513, 5.819, 14.57], [4.547, 5.835, 14.526], [3.09, 2.92, 15.294], [0.051, 2.916, 15.553], [-0.059, 8.714, 15.287], [-3.089, 2.916, 15.552], [-1.516, 9.977, 15.265], [1.678, 4.258, 15.554], [1.351, 10.05, 15.55], [-1.519, 4.267, 15.59], [-1.516, 7.445, 15.338], [1.693, 1.565, 15.585], [1.336, 7.361, 15.582], [-1.52, 1.558, 15.599], [0.542, 10.586, 17.772], [2.565, 8.687, 17.987], [-1.524, 12.588, 17.758], [-1.528, 8.684, 17.792], [0.551, 6.778, 17.774], [-3.594, 10.587, 17.77], [2.462, 12.572, 17.773], [4.539, 10.577, 17.761], [0.451, 14.481, 17.988], [0.456, 12.474, 19.611], [2.558, 10.692, 19.607], [4.54, 8.684, 19.671], [-1.523, 10.61, 19.514], [0.463, 8.684, 19.629], [2.561, 6.678, 19.608], [-3.511, 8.684, 19.63], [-1.522, 6.752, 19.523], [0.46, 4.897, 19.609], [0.497, 10.615, 21.486], [2.519, 8.684, 21.486], [-1.524, 12.546, 21.486], [-1.524, 8.684, 21.486], [0.497, 6.752, 21.486], [-3.546, 10.615, 21.486], [2.519, 12.546, 21.486], [4.54, 10.615, 21.486], [0.497, 14.478, 21.486], [0.497, 12.546, 23.403], [2.519, 10.615, 23.403], [4.54, 8.684, 23.403], [-1.524, 10.615, 23.403], [0.497, 8.684, 23.403], [2.519, 6.752, 23.403], [-3.546, 8.684, 23.403], [-1.524, 6.752, 23.403], [0.497, 4.821, 23.403]]}, "run_times": ["search of a film's placings with PET-MAD (116 atoms): 125 s on 16 vCPUs (AMD EPYC).", "r²SCAN+rVV10 relaxation of a slab, 5 runs (36 to 116 atoms): 29 to 312 s each on 16 vCPUs (AMD EPYC, Intel Xeon).", "r²SCAN+rVV10 levels of a slab (116 atoms): 66 s on 16 vCPUs (AMD EPYC)."]}